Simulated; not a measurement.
{"material": "amorphous Hf₇₁Al₂₂Ti₇ oxide", "nominal_atomic_percent": {"Al": 7.61, "Hf": 24.57, "O": 65.4, "Ti": 2.42}, "how_its_cells_were_made": "The learned potential PET-MAD-S 1.6 cooled 6 melts of about 101 atoms (starting temperature 4200 to 4500 K) at 91 to 98 K/ps, with its pressure corrected to DFT's, to 45% of their starting temperature, and then to 300 K in a few ps. VASP, in r²SCAN+rVV10 without spin, then relaxed each glass's atoms and volume at 0 K. Springs kept the hot anions from pairing. So fast a quench leaves more disorder than a real glass has, and the composition may really crystallise or unmix.", "cells": 6, "density": {"method": "The volume that VASP's r²SCAN+rVV10 gave after the learned potential's quench.", "known_error": "It was 4% from the measured density (root mean square) in 45 oxide glasses and dense films.", "g_per_cm3": 7.96}, "thermal_conductivity": {"method": "Calculated by the harmonic theory of Allen and Feldman, in r²SCAN+rVV10 without spin, by our plane-wave PAW DFT code. That relaxed each cell's atoms again at its volume, to 0.003 eV/Å, and found its force constants by perturbation theory, at 500 eV and Γ. They were interpolated to 4×4×4 wavevectors, with the long-ranged forces of the Born charges. A mode's diffusivity sums its couplings to the others by the heat flux, and we gave that sum's delta function a Gaussian's standard deviation of 1.2 meV, which is four spacings of the lower half of the modes. The modes have Bose–Einstein statistics, and the structure is frozen at every temperature. Anharmonicity, the long free paths of sound waves, any electrons' heat and a film's interfaces are left out.", "known_error": "It usually reads low, and it failed its check on films. For about 55 bulk oxide glasses at room temperature, it gave a median 0.8 of the measured value, and 0.65 to 1.1 for eight in ten. About a quarter of those were measured as diffusivities, which we multiplied by our own heat capacities. For 19 oxide and nitride films the median was 0.8 too, but that range was 0.5 to 1.6, and it predicted the changes between one laboratory's films no better than assuming none. In–Zn and In–Ga–Zn oxides read 0.45 to 0.75, and no oxide of Hf or Zr could be checked. Other temperatures are nearly unchecked, and the cold values can be much lower still, as Si₃N₄'s was at 100 K.", "numerical_tests": "In tests on three to fourteen oxide cells each, other k-points, a higher cutoff or HSE06 moved the value at 300 K by under 2%. Twice the atoms moved Al₂O₃'s by 2%, and SiO₂'s by −1 ± 8%. VASP's force constants, with our own sum, agreed within 3% in two cells.", "cautions": ["Some of these results are doubtful; see the notes after them."], "at_300_k_w_per_m_k": 0.852, "its_standard_error_over_the_cells": 0.01, "by_cell_at_300_k_w_per_m_k": {"1": 0.885, "2": 0.865, "3": 0.858, "4": 0.806, "5": 0.822, "6": 0.874}, "thermal_diffusivity_at_300_k_mm2_per_s": 0.336, "by_temperature_w_per_m_k": {"100 K": 0.391, "150 K": 0.554, "200 K": 0.683, "250 K": 0.78, "300 K": 0.852, "400 K": 0.943, "500 K": 0.996, "600 K": 1.03}, "notes_on_the_results": {"cautions": ["In cell 2, some interpolated modes away from Γ are imaginary, and are left out."]}}, "minimum_thermal_conductivity": {"method": "Cahill and Pohl's formula, for comparison, with the speeds of sound from Voigt's averages of VASP's r²SCAN+rVV10 elastic constants. For those a learned potential proposed how the ions follow a strain.", "known_error": "For about 75 oxides and nitrides, the value at 300 K was a median 1.0 times the measured one, and 0.7 to 1.6 for eight in ten. Such cells' Young's moduli average about a fifth under the measured ones, so the speeds are probably a tenth low.", "longitudinal_and_transverse_speeds_km_per_s": [5.03, 2.62], "at_300_k_w_per_m_k": 0.97, "at_high_temperature_w_per_m_k": 1.1}, "thermodynamics": {"method": "Our harmonic sums over the same r²SCAN+rVV10 modes of our DFT code, at constant volume.", "known_error": "They weren't checked against measurements. They leave out anharmonicity, expansion, the glass transition and the configurational entropy.", "heat_capacity_j_per_g_k": {"100 K": 0.126, "150 K": 0.192, "200 K": 0.246, "250 K": 0.287, "300 K": 0.318, "400 K": 0.359, "500 K": 0.382, "600 K": 0.396}, "vibrational_entropy_at_300_k_j_per_k_and_mole_of_atoms": 18.8, "zero_point_energy_mev_per_atom": 72.6}, "vibrations": {"method": "Our sums over the same harmonic r²SCAN+rVV10 modes and Allen–Feldman diffusivities of our DFT code, with the cells pooled. A participation ratio is 1 where all atoms share a mode's energy equally.", "known_error": "They weren't checked against measurements. In four cells of various glasses, VASP's wavenumbers agreed within about 5 cm⁻¹ (root mean square). So small a cell describes the lowest band poorly, and overstates a localised mode's participation ratio.", "columns": ["per cent of the modes", "their mean diffusivity in mm²/s", "per cent of the conductivity at 300 K", "their mean participation ratio at Γ", "per cent of the infrared intensity at Γ, by the Born charges of every cell"], "by_wavenumber_per_cm": {"0 to 50": [1.5, 0.852, 5.3, 0.19, 0.1], "50 to 100": [7.2, 0.477, 13.7, 0.21, 0.7], "100 to 150": [9.0, 0.381, 13.5, 0.24, 1.4], "150 to 200": [8.0, 0.325, 9.9, 0.31, 2.8], "200 to 250": [7.6, 0.286, 8.0, 0.38, 5.4], "250 to 300": [6.8, 0.293, 7.0, 0.38, 8.3], "300 to 350": [7.1, 0.312, 7.3, 0.38, 11.7], "350 to 400": [6.9, 0.298, 6.4, 0.37, 10.3], "400 to 450": [7.0, 0.303, 6.2, 0.36, 11.0], "450 to 500": [6.8, 0.306, 5.6, 0.34, 10.2], "500 to 550": [6.3, 0.299, 4.7, 0.33, 9.4], "550 to 600": [5.5, 0.293, 3.6, 0.3, 7.3], "600 to 650": [4.7, 0.294, 2.8, 0.29, 7.0], "650 to 700": [4.0, 0.288, 2.1, 0.27, 4.1], "700 to 750": [3.9, 0.293, 1.9, 0.25, 3.4], "750 to 800": [3.3, 0.262, 1.2, 0.24, 3.1], "800 to 850": [2.5, 0.21, 0.7, 0.16, 1.8], "850 to 900": [1.4, 0.123, 0.2, 0.08, 1.3], "900 to 950": [0.4, 0.05, 0.0, 0.04, 0.5], "950 to 1000": [0.1, 0.158, 0.0, 0.02, 0.2]}}, "dielectric_response": {"method": "Perturbation theory in r²SCAN+rVV10 by our DFT code, on a shifted 2×2×2 mesh, with the ions' part from the harmonic modes at Γ. One soft mode can dominate that part in a cell, so these are medians over every cell.", "known_error": "These weren't themselves checked against measurements. In 356 oxide cells both constants were a median 2% above those of a method in VASP, whose static constant erred by about 25% against measured oxides. That one was 1.6 to 1.8 times too high for five of nine films with much La or Zr, and only 0.4 to 0.6 of the four highest measured constants, those of Nb₂O₅, SrTa₂O₆, LaLuO₃ and a bismuth borate.", "electronic_dielectric_constant": 4.14, "static_dielectric_constant": 17.8, "mean_born_charges_e": {"Al": 2.99, "Hf": 4.96, "O": -2.39, "Ti": 4.62}}, "run_times": ["r²SCAN+rVV10 relaxation, perturbation theory with a field and Allen–Feldman sums in our DFT code, 6 runs (96 to 104 atoms): 691 to 970 s each on 16 vCPUs (AMD EPYC)."]}